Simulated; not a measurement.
{"formula": "TaVO5", "space_group": "Pnma", "property": "core-level shift in X-ray photoemission", "of": {"line": "O 1s", "reference": "IrO₂, in space group 136"}, "method": {"name": "r²SCAN without spin–orbit coupling, with a core electron taken out of one atom in a supercell of 56 atoms, and the valence electrons relaxed (ΔSCF). Our own script subtracts the reference crystal's result", "program": "VASP 6.6.1, with our DFT code and pydefect 0.10.1 for a charged supercell's images", "known_error": "In our tests on 16 lines of oxides with a gap, 11 shifts were 0.4 to 1.5 eV above the measured ones, by 1.1 on average, and the others, which were Ti's and those of the narrow-gap Bi₂O₂Se, were up to 0.8 below them."}, "notes": ["The hole leaves the supercell charged. The screening part includes a correction of +0.47 eV for its periodic images, with the electrons' permittivity of 4.3 to 4.5 that our DFT code gives in r²SCAN.", "Counted from the valence band's top, as the known error's measurements of such crystals are too, a shift tells as much of that top as of the atom's charge. Counted from the Fermi level, as most spectra are, the line would lie higher by up to that top's real distance from the conduction band. The top is r²SCAN's, whose error differs between kinds of state, so a small shift between two crystals with unlike tops may be the functional's.", "The sites of O are numbered as the structure lists them, and a value without a site is the mean over its atoms.", "A positive shift is a higher binding energy than the reference's. The initial-state part is from the level's depth in the ground state, and the screening part is positive where the hole is screened less well than in the reference. Satellites, vibrations and surfaces are left out.", "The level's depth is from the crystal's own cell, and the screening part from two runs of the supercell with the same settings, with the hole and without. There the hole's atom is a species of its own, and the others may have softer PAW files.", "The reference was calculated at its measured structure.", "The remaining notes are on the crystal's structure and ground state.", "In our tests on thirteen oxides of pentavalent V, the gap in r²SCAN was from 13% narrower than the measured one to 30% wider, and more often wider."], "values": {"binding_energy_from_the_valence_band_top_eV": 528.05, "binding_energy_shift_eV": -1.95, "initial_state_part_eV": -3.22, "screening_part_eV": 1.27, "binding_energy_from_the_valence_band_top_by_site_eV": {"O1": 527.97, "O2": 528.09, "O3": 528.11, "O4": 528.04}, "binding_energy_shift_by_site_eV": {"O1": -2.03, "O2": -1.91, "O3": -1.89, "O4": -1.96}, "initial_state_part_by_site_eV": {"O1": -3.44, "O2": -3.14, "O3": -3.13, "O4": -3.18}, "screening_part_by_site_eV": {"O1": 1.41, "O2": 1.23, "O3": 1.24, "O4": 1.23}, "counted_from": "the valence band's top", "reference_counted_from": "the Fermi level"}, "structure": {"cell": {"a": 11.896, "b": 5.549, "c": 6.975}, "sites": [["Ta", "4c", 0.0586, 0.25, 0.1573], ["V", "4c", 0.3456, 0.25, 0.9701], ["O", "4a", 0, 0, 0], ["O", "4c", 0.2046, 0.25, 0.0276], ["O", "4c", 0.4233, 0.25, 0.1767], ["O", "8d", 0.1238, -0.0006, 0.3417]], "relaxed_in": "r²SCAN", "starting_structure": "a measured one from the Crystallography Open Database"}, "ground_state": {"method": "r²SCAN", "program": "our DFT code", "energy_above_hull_meV_per_atom": 0, "magnetic_order": "none"}, "run_times": {"this_property": ["Our DFT code, r²SCAN DFPT permittivity and Born charges with their ground state (28 atoms, 48 k-points, 192-point k-mesh for the field's response in a reduced basis): 3.3 min on 16 vCPUs (AMD EPYC).", "pydefect, image-charge correction: 2 s on 4 vCPUs (Intel Xeon).", "Its runs, timed or not, include those on its reference."]}}